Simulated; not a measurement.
{"formula": "Zr2Fe2Ir2GaAl", "space_group": "P-4m2", "property": "optical response and colour of a metal", "method": {"name": "r²SCAN", "program": "dft", "known_error": "In our tests on 21 metals, its reflectance near 633 nm missed the measured one by 4 percentage points in the median, but by 19 to 28 in copper, TiN and AuAl₂, and in an earlier test by 38 in VN."}, "notes": ["The spectrum is that of independent particles, without local fields or spin–orbit coupling. The free electrons' damping isn't calculated, but taken as 0.1 eV. The transitions between bands are smeared by 0.1 eV, and their lifetimes, which would smooth peaks and dips, are left out.", "A reflectance is a flat surface's at normal incidence, and the colour is that of its mirror reflection in daylight. They and ε are means over polarisations. The film is free-standing and has that mean ε, and the sunlight is AM1.5G. The sphere is far smaller than the wavelength, and a value for a range is a mean over photon energy. The dip is the lowest clear local minimum from 390 to 750 nm, and its place is only rough.", "These are the figures of the magnetic order that is given, and can change much with that order. The plasma energy and colour can be far off if the moments are false.", "The lowest plasmon is taken as the first energy at which ε₁ rises through zero with an ε₂ under 2, or under 5 if that zero is sharp. The strongest peak of energy loss can lie far higher. Over 8 eV ε₁ often grazes zero, so the plasmon can be many eV wide, and another zero could have counted. Its energy hasn't been tested against measurement.", "The remaining notes are on the crystal's structure and ground state.", "r²SCAN puts the magnetic metals Cr, Fe and Co too low in energy beside many of their compounds, so one that has been made can seem unstable, most of all where that element is among its competing phases.", "r²SCAN can give a metal moments that are too large, or that the real one lacks, and can choose the wrong order."], "values": {"unscreened_plasma_energy_of_free_electrons_eV": 2.87, "least_unscreened_plasma_energy_over_polarisations_eV": 2.69, "polarisation_of_plasmon_and_onset": "along c", "lowest_plasmon_eV": 15.86, "interband_onset_eV": null, "reflectance_percent": {"450 nm": 43, "550 nm": 41, "633 nm": 40, "650 nm": 40}, "permittivity_at_633_nm": {"ε1": 7.9, "ε2": 12}, "dip_in_reflectance": {"wavelength_nm": 630, "reflectance_percent": 40}, "interband_ε2": {"0.5 eV": 46, "0.75 eV": 38, "1 eV": 30, "1.25 eV": 23, "1.5 eV": 20, "2 eV": 12, "3 eV": 19, "5 eV": 13}, "colour_CIELAB": {"L*": 70, "a*": 0, "b*": -3, "C*": 3}, "sunlight_absorbed_by_an_opaque_piece_percent": 51, "daylight_through_a_10_nm_film_percent": 31, "width_of_hyperbolic_range_eV": 0.0, "absorption_of_a_small_sphere_in_water_um2_per_um3": {"400 to 700 nm": 9.2, "700 to 1350 nm": 6.0}, "mean_interband_ε2_from_800_to_2500_nm": 31}, "structure": {"cell": {"a": 4.458, "c": 6.21}, "sites": [["Zr", "1a", 0, 0, 0], ["Zr", "1c", 0.5, 0.5, 0.5], ["Fe", "2g", 0, 0.5, 0.2518], ["Ir", "2g", 0, 0.5, 0.7421], ["Ga", "1b", 0.5, 0.5, 0], ["Al", "1d", 0, 0, 0.5]], "relaxed_in": "r²SCAN", "starting_structure": "a calculated one from the Open Quantum Materials Database"}, "ground_state": {"method": "r²SCAN", "program": "dft", "energy_above_hull_meV_per_atom": 146, "magnetic_order": "antiferromagnetic"}, "notes_on_the_results": {"notes": ["The free electrons' plasma energy is 2.87 eV (2.7 across c and 3.2 along c). The plasmon is given for light polarised along c, where the crystal conducts best. That polarisation's ε₁ first rises through zero at 0.43 eV, but with an ε₂ of 57 that is too damped to count as a plasmon. The lowest zero that is sharp, or has little loss, is the plasmon at 15.86 eV.", "Up to 8 eV, the mean ε₂ of the transitions between bands has a local peak of 21 at 3.2 eV. For light polarised along c, the ε₂ of the transitions between bands is already over 1 at 0.3 eV, the lowest energy that is looked at, so no onset is given. A clear window, in which it stays under 1 just above the plasmon, is looked for only where the plasmon lies under 5 eV.", "At 633 nm, depending on the polarisation, it reflects 41% across c and 38% along c, a contrast of 4 points by the unrounded values.", "The absorption of a small sphere of it in water has no strong, clear peak between 0.5 and 5 eV, but rises to 39 μm² per μm³ by 5 eV. The sphere's plasmon needs ε₁ near −3.5 and a small ε₂.", "From 0.56 eV to 1.14 eV, ε₁ is negative for one polarisation and positive for another, and that is the widest of several such stretches. But to count as hyperbolic it has to be larger in size than ε₂ in both, and no such range is 0.05 eV wide. Within that stretch it comes nearest at 0.76 eV, where ε is 9.5 + 40i across c and −3.4 + 39i along c."]}, "run_times": {"this_property": ["r²SCAN single point with independent-particle optics (8 atoms, 720 k-points, 180-point k-mesh for the optics, 122 bands, k·p interpolation between the k-points, spin-polarised): 83 s on 16 vCPUs (Intel Xeon)."]}}